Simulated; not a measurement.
{"formula": "Na6PtF12", "space_group": "P-1", "property": "band gap", "method": {"name": "HSE06, without phonons or spin–orbit coupling, but for the values that name the coupling", "program": "dft", "known_error": "We have no test on such magnets, and in our tests on 44 magnetic insulators of 3d metals HSE06 missed the measured gap by 0.7 eV on average."}, "notes": ["Whether the gap is direct is judged in the zone of the magnetic cell, which is twice as large as the crystal's primitive cell and folds its bands.", "That is with the moments along c, and is only an estimate, since a magnet's band edges may be other states in the two methods.", "The remaining notes are on the crystal's structure and ground state.", "r²SCAN can choose the wrong magnetic order, or give one to a crystal that really has none."], "caution": "The crystal's structure or ground state is in some doubt; see the notes after the results.", "values": {"band_gap_eV": 2.12, "gap_type": "indirect, but nearly direct", "least_direct_gap_eV": 2.14, "band_gap_with_spin_orbit_eV": 1.81, "sizes_of_the_largest_moments_within_atomic_spheres_μB": {"F": 0.48}}, "structure": {"cell": {"a": 6.372, "b": 6.442, "c": 6.531, "alpha": 102.28, "beta": 94.16, "gamma": 99.81}, "sites": [["Na", "2i", 0.1614, 0.284, 0.609], ["Na", "2i", 0.3055, 0.6022, 0.125], ["Na", "2i", 0.3836, 0.8289, 0.7054], ["Pt", "1a", 0, 0, 0], ["F", "2i", 0.0353, 0.9369, 0.7008], ["F", "2i", 0.046, 0.298, 0.9714], ["F", "2i", 0.128, 0.5589, 0.4364], ["F", "2i", 0.3013, 0.9881, 0.0522], ["F", "2i", 0.413, 0.5351, 0.8025], ["F", "2i", 0.4706, 0.1448, 0.5929]], "relaxed_in": "r²SCAN", "starting_structure": "a calculated one from the Alexandria database"}, "ground_state": {"method": "r²SCAN", "program": "dft", "energy_above_hull_meV_per_atom": 33, "band_gap_eV": 0.65, "band_gap_with_spin_orbit_eV": 0.34, "magnetic_order": "antiferromagnetic", "kind_of_order_is_decided_in_this_method": false}, "notes_on_the_results": {"notes": ["The gap with spin–orbit coupling is HSE06's, less the 0.31 eV that the coupling takes from the gap in r²SCAN on this structure.", "The remaining notes are on the crystal's structure and ground state.", "The crystal's relaxation began in space group R-3 with 19 atoms in the primitive cell, and didn't keep that symmetry.", "The magnetic order is undecided, since the lowest states are too close to rank with confidence.", "Against the structure on which the magnetic orders were first compared, the lowest one's relaxation strains the crystal by up to 5.6% and shifts atoms by up to 0.24 Å.", "The ground state's band edges weren't searched for again with spin–orbit coupling, so its gap with that may be too wide."]}, "run_times": {"this_property": ["HSE06 single point with band energies (38 atoms, 18 k-points, bands at 7 k-points, spin-polarised): 77 s on 32 vCPUs (Intel Xeon)."]}}